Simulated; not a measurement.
{"formula": "As2S3", "space_group": "P2_1/c", "property": "sound speeds, the Debye temperature, and rough estimates of the thermal conductivity", "method": {"name": "Christoffel's equation for sound, starting from the crystal as relaxed in BEEF-vdW", "program": "VASP 6.6.1", "run_in": "BEEF-vdW", "by_quantity": ["Debye temperature, longitudinal speed of sound, transverse speed of sound: BEEF-vdW, from the elastic constants"], "in_general": "The elastic constants, from strained cells in the ground state's own method, give the speeds and the Debye temperature. Cahill's model gives the conductivity of a glass, and Slack's formula a rough one for the crystal, with no scattering calculated and the anharmonicity guessed from Poisson's ratio. In our test on 51 measured crystals, with r²SCAN's elastic constants, Slack's was typically off by a factor of 2.6, either way. The ground state's own program gives the stresses. Our own scripts fit the elastic constants to them, and apply the published formulas."}, "caution": "Some of these results are doubtful; see the notes after them.", "structure": {"cell": {"a": 4.709, "b": 10.773, "c": 12.316, "beta": 112.17}, "sites": [["As", "4e", 0.093, 0.3139, 0.2302], ["As", "4e", 0.3849, 0.1802, 0.0225], ["S", "4e", 0.028, 0.7267, 0.1215], ["S", "4e", 0.1845, 0.1268, 0.1599], ["S", "4e", 0.3811, 0.6355, 0.905]], "relaxed_in": "BEEF-vdW", "starting_structure": "a measured one from the Crystallography Open Database"}, "values": {"longitudinal_sound_speed_of_a_polycrystal_in_km/s": 2.33, "shear_sound_speed_of_a_polycrystal_in_km/s": 1.3, "Debye_mean_of_the_sound_speeds_in_km/s": 1.17, "highest_sound_speed_in_any_direction_in_km/s": 4.27, "lowest_sound_speed_in_any_direction_in_km/s": 0.43, "acoustic_impedance_of_a_polycrystal_in_MRayl": 6.6, "Debye_temperature_from_the_elastic_constants_in_K": 113, "least_lattice_thermal_conductivity_at_300_K_by_Cahill's_model_in_W/(m_K)": 0.29, "lattice_thermal_conductivity_at_300_K_by_Slack's_formula_in_W/(m_K)": 0.1}, "notes_on_the_results": {"notes": ["Sound, from the elastic constants by VASP's BEEF-vdW: in a polycrystal 2.33 km/s lengthwise and 1.30 in shear, from a bulk modulus of 9.0 GPa, a shear modulus of 4.8 GPa and a density of 2.82 g/cm³. Its acoustic impedance is 6.6 MRayl.", "The three waves' speeds in km/s are 2.33, 2.14 and 0.45 along a; 1.89, 1.12 and 0.43 along b; 4.17, 2.07 and 1.01 along c. Over all directions they range from 0.43 to 4.27.", "Debye temperature: 113 K, from a mean speed of 1.17 km/s, which is over the single crystal's directions and weights the slowest waves most.", "Cahill's model gives 0.29 W/(m K) at 300 K for the conductivity that its lattice would have as a glass, which is roughly the least that it could have.", "Slack's formula gives 0.12 W/(m K) at 300 K, for 20 atoms in the primitive cell and a Grüneisen parameter of 1.62, which is only guessed from Poisson's ratio, 0.27. No scattering of phonons was calculated. That is under the value for a glass, so one of the two estimates has failed here."]}, "run_times": {"this_calculation": ["The learned potential PET-OMat, finite-difference Hessian to precondition DFT's relaxation, 9 runs (20 atoms): 12 to 14 s each on 4 vCPUs (AMD EPYC), summing to 1.9 min.", "VASP, BEEF-vdW relaxation in a fixed cell for the elastic constants, 9 runs (20 atoms, 32 k-points): from 4.2 min (3 steps) to 11 min (5 steps) on 32 vCPUs, summing to 69 min.", "Together these used 37 vCPU-hours."]}}